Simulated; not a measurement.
{"formula": "NaAs2S3", "space_group": "Cm", "property": "band gap", "method": {"name": "HSE06, without phonons or spin–orbit coupling, but for the values that name the coupling", "program": "dft", "known_error": "In our tests on 150 semiconductors to which it gave 1 to 4 eV, HSE06 missed the measured gap by 0.3 eV on average, and was up to about 1 eV too narrow in ionic ones."}, "notes": ["HSE06's band edges were sought on its k-mesh, at points where the ground state's bands lie at or near their edges, and where its own levels pointed to a narrower gap. So a place that symmetry doesn't fix is usually taken from those bands, and is only rough.", "Coordinates of k are in the reciprocal axes of the conventional cell."], "caution": "The crystal's structure or ground state is in some doubt; see the notes after the results.", "values": {"band_gap_eV": 2.52, "gap_type": "indirect", "valence_top_at": "near k = (0.21, 0.04, −0.14)", "conduction_bottom_at": "zone-boundary point k = (0.5, 0.5, 0)", "least_direct_gap_eV": 2.61, "least_direct_gap_at": "zone-boundary point k = (0.5, 0.5, 0)", "band_gap_with_spin_orbit_eV": 2.52}, "structure": {"cell": {"a": 6.997, "b": 12.386, "c": 7.333, "beta": 91.74}, "sites": [["Na", "4b", 0, 0.157, 0], ["As", "2a", 0.213, 0, 0.5179], ["As", "2a", 0.5535, 0, 0.9271], ["As", "4b", 0.2041, 0.3994, 0.4231], ["S", "2a", 0.1312, 0, 0.231], ["S", "2a", 0.8271, 0, 0.7789], ["S", "4b", 0.1241, 0.3579, 0.1202], ["S", "4b", 0.4267, 0.1393, 0.5566]], "relaxed_in": "r²SCAN+rVV10", "starting_structure": "a calculated one from the Alexandria database"}, "ground_state": {"method": "r²SCAN+rVV10", "program": "dft", "energy_above_hull_meV_per_atom": 110, "band_gap_eV": 1.92, "magnetic_order": "none"}, "notes_on_the_results": {"notes": ["Spin–orbit coupling doesn't change the gap in r²SCAN on this structure, and so is taken not to change HSE06's.", "The remaining notes are on the crystal's structure and ground state.", "The crystal's relaxation moved far from the starting structure."]}, "run_times": {"this_property": ["HSE06 single point with band energies (12 atoms, 36 k-points, bands at 4 k-points): 32 s on 16 vCPUs (Intel Xeon).", "r²SCAN single point, 2 runs (12 atoms): 11 s (36 k-points) and 39 s (135 k-points) on 4 vCPUs (Intel Xeon).", "r²SCAN single point with band energies, 2 runs (12 atoms, 36 k-points): 12 s (bands at 59 k-points) and 16 s (bands at 78 k-points) on 16 vCPUs (Intel Xeon).", "r²SCAN single point with band energies (12 atoms, 36 k-points, bands at 34 k-points): 20 s on 4 vCPUs (Intel Xeon).", "r²SCAN+SOC single point with band energies (12 atoms, 36 k-points, with a search for the band edges over many further k-points): 90 s on 16 vCPUs (Intel Xeon).", "Together these used 45 vCPU-minutes.", "Of these, the runs added for a study of the band edges with spin–orbit coupling (methods run: r²SCAN, r²SCAN+SOC) used 36 vCPU-minutes.", "A calculation may also rest on runs that weren't added for it."]}}